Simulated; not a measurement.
{"formula": "AsSO5", "space_group": "P-1", "property": "dielectric response", "method": {"name": "r²SCAN perturbation theory, at 0 K", "program": "dft", "known_error": "In our tests against measurements, in r²SCAN, electronic permittivities of main-group and closed-shell compounds were typically 4% too high (65 crystals)."}, "notes": ["The indices and the reflectance, at normal incidence, hold well below the gap and above the vibrations, and the polarisability is by Clausius and Mossotti's relation. A single permittivity is a mean over directions, and the single index and the reflectance follow from the mean electronic permittivity. The principal indices are listed lowest first, and the birefringence is their spread.", "Tensors have x along a and y in the plane of a and b, and a Born tensor is that of the atom at its site's listed position, with a row for each direction of the field. An element's sites are numbered in the structure's order.", "The listed frequencies are harmonic, at Γ and transverse, with each degenerate set given once, and a negative one is imaginary. Stability away from Γ wasn't calculated.", "The remaining notes are on the crystal's structure and ground state.", "The gap in r²SCAN is typically 20 to 30% too narrow, by our tests."], "values": {"static_permittivity": null, "electronic_permittivity": 3.99, "ionic_permittivity": null, "refractive_index": 2.0, "principal_refractive_indices": [1.856, 1.921, 2.197], "birefringence": 0.341, "reflectance_below_the_gap": 0.111, "electronic_polarisability_Å3_per_formula_unit": 10.2, "static_permittivity_tensor": null, "electronic_permittivity_tensor": [[3.6, 0.05, -0.43], [0.05, 3.73, -0.2], [-0.43, -0.2, 4.63]], "born_charges_e": [{"site": "As1", "mean": 5.47, "tensor": [[3.52, -0.29, -0.65], [0.23, 5.87, -1.18], [-0.4, -0.89, 7.01]]}, {"site": "As2", "mean": 5.28, "tensor": [[6.17, 0.64, -0.85], [0.11, 4.21, -0.06], [0.93, 0.46, 5.46]]}, {"site": "S", "mean": 4.35, "tensor": [[4.08, -0.15, 1.42], [-0.51, 4.77, 0.8], [-1.05, -0.12, 4.21]]}, {"site": "O1", "mean": -2.07, "tensor": [[-1.31, -0.52, 1.02], [-0.23, -1.28, 0.94], [0.45, 1.04, -3.61]]}, {"site": "O2", "mean": -1.86, "tensor": [[-2.57, 0.34, 0.87], [0.49, -1.18, -0.26], [1.24, -0.3, -1.81]]}, {"site": "O3", "mean": -1.98, "tensor": [[-0.93, -0.08, -0.15], [-0.09, -3.42, -1.49], [0.14, -1.33, -1.59]]}, {"site": "O4", "mean": -1.82, "tensor": [[-1.4, 0.98, -0.82], [0.84, -2.53, 1.13], [-0.3, 1.05, -1.53]]}, {"site": "O5", "mean": -2.01, "tensor": [[-2.71, -0.75, -1.6], [-0.67, -1.4, -0.5], [-0.75, -0.13, -1.91]]}], "infrared_active_frequencies_cm-1": [-81, 81, 102, 111, 154, 172, 223, 275, 282, 309, 331, 429, 478, 573, 594, 624, 759, 959, 978, 1038, 1115], "permittivity_that_each_adds": null, "other_optical_frequencies_cm-1": [67, 132, 170, 204, 243, 262, 310, 344, 429, 486, 588, 601, 622, 714, 951, 977, 1106, 1150], "highest_polar_longitudinal_frequency_cm-1": 1256}, "structure": {"cell": {"a": 5.069, "b": 5.497, "c": 6.893, "alpha": 107.24, "beta": 105.12, "gamma": 99.22}, "sites": [["As", "1a", 0, 0, 0], ["As", "1b", 0, 0, 0.5], ["S", "2i", 0.342, 0.665, 0.2579], ["O", "2i", 0.0966, 0.942, 0.7317], ["O", "2i", 0.1154, 0.6791, 0.3611], ["O", "2i", 0.3164, 0.389, 0.1416], ["O", "2i", 0.3223, 0.8189, 0.1153], ["O", "2i", 0.3799, 0.227, 0.5622]], "relaxed_in": "r²SCAN", "starting_structure": "a calculated one from the Alexandria database"}, "ground_state": {"method": "r²SCAN", "program": "dft", "energy_above_hull_meV_per_atom": 99, "magnetic_order": "none"}, "notes_on_the_results": {"notes": ["The static permittivity is too unsure to count as a result. A vibration at Γ is imaginary, at 81i cm⁻¹, so in r²SCAN the crystal would distort, unless zero-point motion or heat holds it. The ions' response holds only at a minimum. Moving the atoms along the vibration at 81i cm⁻¹ would lower the space group to P1. From the electrons and the real vibrations alone, the static permittivity would be principal values of 9.04, 33.0 and 51.5, with a mean of 31.2. That leaves out a polar vibration that came out imaginary or at zero, so a real crystal's value may be far higher for a field along that vibration's dipole.", "The lowest optical vibration's kinetic energy is 58% As and 39% O, and the highest one's 57% O and 43% S.", "By site, the lowest vibration's kinetic energy is 54% As1 and 12% O5.", "The structure's symmetry forbids piezoelectricity."]}, "run_times": {"this_property": ["r²SCAN DFPT Γ-point phonons, permittivity and Born charges with their ground state (14 atoms, 96 k-points, further k-points of its own for the field's response): 45 s on 16 vCPUs (Intel Xeon)."]}}